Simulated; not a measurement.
{"title": "On amorphous Al₂O₃ with 7.2 F per nm², one Al atom takes 3 NMe₂ in exchange for the surface's halide", "sort": "ligand exchange", "process": "A model of a step in thermal atomic layer etching. Materials and reagents are varied systematically, so this pair needn't be a known or workable etch.", "surface": "amorphous Al₂O₃ with 7.2 F per nm². The reacting atom is one of the top Al atoms, chosen for its bonds to F. It starts with 2 O and 2 F as neighbours, of which 1 F is terminal.", "notation": "Each energy is that of its equation's right side less the left, so it's negative where energy is released. What isn't in square brackets is a gas. NMe₂ is dimethylamide.", "series": [{"series": "On fluorides and fluorinated surfaces, a metal atom takes 3 NMe₂ in exchange for the surface's halide", "what_changes": "the surface", "here": "amorphous Al₂O₃ with 7.2 F per nm²"}, {"series": "On surfaces of Al₂O₃ that end in a halide, a metal atom takes 3 NMe₂ in exchange for the surface's halide", "what_changes": "the face or the site", "here": "amorphous Al₂O₃ with 7.2 F per nm²"}, {"series": "On amorphous Al₂O₃ with 7.2 F per nm², one Al atom takes 3 of an anionic ligand in exchange for the surface's halide", "what_changes": "the ligand", "here": "NMe₂"}, {"series": "On amorphous Al₂O₃ with 7.2 F per nm², one Al atom takes one NMe₂ after another", "what_changes": "their number", "here": 3}, {"series": "On fluorides and fluorinated surfaces, a metal atom takes as many NMe₂ as its valence", "what_changes": "the surface", "here": "amorphous Al₂O₃ with 7.2 F per nm²"}], "method": {"slab": "The slab was cut from a glass that the learned potential PET-MAD-S 1.6 quenched from the melt, and that r²SCAN+rVV10 relaxed to zero stress. Its lower part is held, and carries three split water molecules. That potential placed the water, and annealed the slab, and r²SCAN+rVV10 then chose among several forms. The top's F atoms took the places of the hydroxyls from four split water molecules. A search with that potential then led to a lower form of its top, which DFT confirmed and relaxed. For this record DFT relaxed all but the 52 held atoms of the slab's 103 (Al₃₆H₆O₅₃F₈), in a periodic cell of 10.36 by 10.70 Å at 90° (1.11 nm²) that is 30 Å high.", "dft": "Plane-wave PAW DFT in our DFT code, with a cutoff of 570 eV (around which the plane waves fade out), the Γ point alone, Gaussian smearing of 0.02 eV and a dipole correction. Each gas is one molecule in a box, at the same cutoff. Structures were converged on r²SCAN+rVV10's own forces, to 0.03 eV/Å unless a doubt says otherwise, by our optimiser, in which a learned potential only chooses the next point. Each energy is then a single point with a search for lower electronic states, magnetic ones included. The values in HSE06-D3(BJ), rev-vdW-DF2, RPBE and ωB97M-V are such single points on r²SCAN+rVV10's structures, and not those methods' own minima or saddles. RPBE has no dispersion term, so can put a state that dispersion binds, as it does a large adsorbed molecule, far too high.", "search": "Each changed surface was searched with the potential PET-MAD-S 1.6, learned from r²SCAN without spin, with D3(BJ) added, in 432 to 576 relaxations from random starts, short hot dynamics, ligands placed anew and hops of anions. Only forms in which every ligand is whole and bonded to the reacting atom, and no other metal atom has moved by over 1.6 Å, were counted. Those counts include a deeper search, from new starts and with more moves of anions, for the surface with 2 NMe₂ on its Al atom and 2 F fewer, the surface with 3 NMe₂ on its Al atom and 3 F fewer and the surface without its Al atom and 3 F. More starts were then made from these states' forms and their relatives' (with other ligands, or more or fewer, on this slab or a like one), and most were first relaxed and ranked with a second learned potential. Such a start led DFT to the given form of [the surface with 2 NMe₂ on its Al atom and 2 F fewer]. This record's counts and times leave out that ranking, and the starts that weren't kept. Molecules' shapes and spins were searched with the learned potential OrbMol-v2. DFT relaxed the lowest one or few of each, and its own lowest is given. A lower form may exist."}, "known_errors": ["This sort missed our check against the temperatures at which chlorosilanes and TiCl₄ begin to etch fluoride powders, which tests only an order. Over 17 cases, the energy of an atom's whole removal from one flat face in r²SCAN+rVV10 put 28 of 38 like pairs (74%) in the measured order, where the mark was 75% and chance gives 50%. Those cases rest on seven slabs, and no other ligand or sort of surface was tested.", "A search with twice the effort and another seed led DFT to a form of one of the changed surfaces over 0.1 eV lower in 11 of 46 repeated cases (by up to 1.33 eV). Those repeats were made without any deeper search. On halides, slabs with 1.5 to 2.1 times the atoms changed 12 cases' energies by 0.076 eV on average (2.1% of their mean size), and by at most 0.22. VASP, on the same structures and where it found the same total moments, changed 26 cases' energies by 0.035 eV on average (1.3% of their mean size), and by at most 0.18. A finer k-mesh changed 24 cases' energies by 0.007 eV on average (0.2% of their mean size), and by at most 0.08.", "With two or more ligands on the atom, one search alone can miss a far lower form. ", "Molecules and crystals passed our check of the changes between like cases, against measured or tabulated enthalpies, which include the vibrations that these energies lack. r²SCAN+rVV10's mean errors, with their shares of the enthalpies' mean size, were 0.17 eV (5%) for 19 sublimations of halides, 0.10 eV (9%) for 13 gaseous dimers and adducts, 0.31 eV (33%) for 9 gas reactions that each exchange two to four F for Cl (half of it from InF₃ alone) and 0.33 eV (35%) for 4 reactions that form gaseous acetylacetonates. In the first two groups its values mostly lie above the enthalpies. On r²SCAN+rVV10's structures the four shares were 4, 8, 50 and 52% in HSE06-D3(BJ); 11, 10, 39 and 46% in rev-vdW-DF2; 43, 42, 41 and 53% in RPBE; 4, 5, 35 and 24% in ωB97M-V.", "Energies are electronic ones, extrapolated to no smearing, with no zero-point, thermal or entropy terms and no spin–orbit coupling. They hold for this slab and coverage, and the slab's size wasn't varied for this case.", "These are differences between minima. No barrier was calculated, nor any decomposition of the ligands, and each gas is the one written molecule, though some would condense or form larger ones."], "doubts": ["This is one patch of 1.1 nm² of one glass, whose sites differ from each other and from other patches'."], "values": [{"quantity": "energy to take up the last ligand from its acid", "definition": "[the surface with 2 NMe₂ on its Al atom and 2 F fewer] + HNMe₂ → [the surface with 3 NMe₂ on its Al atom and 3 F fewer] + HF", "eV": {"r²SCAN+rVV10": 1.72, "HSE06-D3(BJ)": 1.58, "rev-vdW-DF2": 1.73, "RPBE": 2.34, "ωB97M-V": 1.67}, "agreement": "The 4 methods with dispersion agree on the sign, and span 0.15 eV, or 9% of r²SCAN+rVV10's value. RPBE, without dispersion, has the same sign as r²SCAN+rVV10."}, {"quantity": "energy for the atom to leave with its ligands", "definition": "[the surface with 3 NMe₂ on its Al atom and 3 F fewer] → [the surface without its Al atom and 3 F] + Al(NMe₂)₃", "eV": {"r²SCAN+rVV10": 3.13, "HSE06-D3(BJ)": 3.16, "rev-vdW-DF2": 2.7, "RPBE": 0.72, "ωB97M-V": 3.22}, "agreement": "The 4 methods with dispersion agree on the sign, and span 0.52 eV, or 17% of r²SCAN+rVV10's value. RPBE, without dispersion, has the same sign as r²SCAN+rVV10."}, {"quantity": "energy for the atom to leave as its plain halide", "definition": "[the starting surface] → [the surface without its Al atom and 3 F] + AlF₃", "eV": {"r²SCAN+rVV10": 3.32, "HSE06-D3(BJ)": 3.21, "rev-vdW-DF2": 2.76, "RPBE": 1.75, "ωB97M-V": 3.16}, "agreement": "The 4 methods with dispersion agree on the sign, and span 0.56 eV, or 17% of r²SCAN+rVV10's value. RPBE, without dispersion, has the same sign as r²SCAN+rVV10."}, {"quantity": "energy of the whole removal from this site", "definition": "[the starting surface] + 3 HNMe₂ → [the surface without its Al atom and 3 F] + Al(NMe₂)₃ + 3 HF", "eV": {"r²SCAN+rVV10": 6.5, "HSE06-D3(BJ)": 6.19, "rev-vdW-DF2": 5.78, "RPBE": 5.14, "ωB97M-V": 6.24}, "agreement": "The 4 methods with dispersion agree on the sign, and span 0.72 eV, or 11% of r²SCAN+rVV10's value. RPBE, without dispersion, has the same sign as r²SCAN+rVV10."}, {"quantity": "dimerisation energy of the product", "definition": "2 Al(NMe₂)₃ → (Al(NMe₂)₃)₂", "eV": {"r²SCAN+rVV10": -2.11, "HSE06-D3(BJ)": -2.09, "rev-vdW-DF2": -1.89, "RPBE": -0.83, "ωB97M-V": -2.14}, "agreement": "The 4 methods with dispersion agree on the sign, and span 0.25 eV, or 12% of r²SCAN+rVV10's value. RPBE, without dispersion, has the same sign as r²SCAN+rVV10."}, {"quantity": "energy to take up the last ligand from another reagent", "definition": "[the surface with 2 NMe₂ on its Al atom and 2 F fewer] + Ga(NMe₂)₃ → [the surface with 3 NMe₂ on its Al atom and 3 F fewer] + GaF(NMe₂)₂", "eV": {"r²SCAN+rVV10": 0.99, "HSE06-D3(BJ)": 0.9, "rev-vdW-DF2": 1.04, "RPBE": 1.43, "ωB97M-V": 0.98}, "agreement": "The 4 methods with dispersion agree on the sign, and span 0.14 eV, or 14% of r²SCAN+rVV10's value. RPBE, without dispersion, has the same sign as r²SCAN+rVV10."}, {"quantity": "energy of the whole removal from this site by that reagent", "definition": "[the starting surface] + 3 Ga(NMe₂)₃ → [the surface without its Al atom and 3 F] + Al(NMe₂)₃ + 3 GaF(NMe₂)₂", "eV": {"r²SCAN+rVV10": 4.29, "HSE06-D3(BJ)": 4.14, "rev-vdW-DF2": 3.7, "RPBE": 2.41, "ωB97M-V": 4.14}, "agreement": "The 4 methods with dispersion agree on the sign, and span 0.59 eV, or 14% of r²SCAN+rVV10's value. RPBE, without dispersion, has the same sign as r²SCAN+rVV10."}], "notes": ["With 2 NMe₂, the Al atom has moved 2.9 Å from its site.", "In the search for the surface with 3 NMe₂ on its Al atom and 3 F fewer, the learned potential met a form 0.16 eV below its own lowest, in which a ligand was no longer bonded to the reacting atom, and which DFT didn't calculate. That form was passed over, so the state may be metastable.", "With 3 NMe₂, 1 of the surface's own O has changed site. That state's energy includes this, on which the methods can differ much.", "With 3 NMe₂, the Al atom has moved 4.3 Å from its site, and is already partly removed."], "states": {"about": "All of these are r²SCAN+rVV10's, unless a key names another method. An atom's number is its place in the cell, and a bonded neighbour is any atom within about 1.3 times the sum of the covalent radii. A slab's gap and edges are those of the whole thin slab at its k-points, surface states and underside included, so they aren't the material's own. Where a molecule has no bound empty level, its LUMO is a state of its box. The dipole is the whole cell's, and is positive where its positive end is on top. Numbers differ from state to state. Positions are those of the reacting atom, its ligands and their bonded neighbours, or of the atoms around a vacancy, with the vacuum along +z.", "each": [{"state": "the starting surface", "formula": "Al₃₆H₆O₅₃F₈", "bonded_neighbours_Å": {"Al84": "F101 1.64, F100 1.75, O86 1.78, O87 1.80"}, "bonds_that_tie_it_to_the_surface_Å": {"Al84": [1.75, 1.78, 1.8]}, "bader_charges_e": {"Al84": 2.6}, "gap_eV": {"r²SCAN+rVV10": 4.63, "HSE06-D3(BJ)": 5.66}, "band_edges_from_the_vacuum_eV": {"r²SCAN+rVV10": {"highest_filled": -8.27, "lowest_empty": -3.63}, "HSE06-D3(BJ)": {"highest_filled": -9.13, "lowest_empty": -3.47}}, "dipole_e_Å": -1.2, "positions_Å": "Al84 7.92 0.13 15.73; O86 7.71 1.89 15.75; O87 6.61 -0.63 14.77; F100 9.49 0.29 14.96; F101 8.12 -0.68 17.14"}, {"state": "the surface with 2 NMe₂ on its Al atom and 2 F fewer", "formula": "Al₃₆C₄H₁₈N₂O₅₃F₆", "other_starts_relaxed_by_dft_lie_higher_by_eV": [0.62, 0.89, 0.98, 0.98], "bonded_neighbours_Å": {"Al84": "N111 1.77, N102 1.93, O87 1.81, O78 1.87"}, "bonds_that_tie_it_to_the_surface_Å": {"Al84": [1.81, 1.87]}, "ligands'_bonds_to_metal_atoms_Å": ["NMe₂: N102–Al73 2.00, N102–Al84 1.93", "NMe₂: N111–Al84 1.77"], "rise_from_its_starting_place_Å": 0.45, "bader_charges_e": {"Al84": 2.53, "N102": -1.54, "N111": -1.52, "sum over the ligands": -1.58}, "gap_eV": {"r²SCAN+rVV10": 2.3, "HSE06-D3(BJ)": 3.15}, "dipole_e_Å": -0.77}, {"state": "the surface with 3 NMe₂ on its Al atom and 3 F fewer", "formula": "Al₃₆C₆H₂₄N₃O₅₃F₅", "other_starts_relaxed_by_dft_lie_higher_by_eV": [0.31, 0.64, 0.66], "bonded_neighbours_Å": {"Al82": "N119 1.78, N101 1.94, N110 1.95, O88 1.81"}, "bonds_that_tie_it_to_the_surface_Å": {"Al82": [1.81]}, "ligands'_bonds_to_metal_atoms_Å": ["NMe₂: N101–Al82 1.94, N101–Al87 2.03", "NMe₂: N110–Al74 1.96, N110–Al82 1.95", "NMe₂: N119–Al82 1.78"], "rise_from_its_starting_place_Å": 1.51, "bader_charges_e": {"Al82": 2.51, "N101": -1.53, "N110": -1.55, "N119": -1.5, "sum over the ligands": -2.44}, "gap_eV": {"r²SCAN+rVV10": 2.74, "HSE06-D3(BJ)": 3.6}, "band_edges_from_the_vacuum_eV": {"r²SCAN+rVV10": {"highest_filled": -4.62, "lowest_empty": -1.88}, "HSE06-D3(BJ)": {"highest_filled": -5.28, "lowest_empty": -1.68}}, "dipole_e_Å": -0.13, "positions_Å": "Al74 8.45 2.27 15.11; Al82 8.73 4.10 17.24; Al87 7.46 5.74 15.44; O88 8.54 4.22 15.45; N101 7.25 5.34 17.43; C102 7.47 6.54 18.27; C103 5.92 4.79 17.77; H104 8.48 6.90 18.16; H105 7.28 6.31 19.33; H106 6.77 7.34 17.98; H107 5.68 3.94 17.14; H108 5.89 4.48 18.82; H109 5.14 5.54 17.62; N110 8.55 2.17 17.06; C111 7.38 1.47 17.66; C112 9.77 1.47 17.52; H113 6.45 1.95 17.36; H114 7.45 1.48 18.75; H115 7.34 0.44 17.32; H116 10.66 1.90 17.04; H117 9.71 0.41 17.25; H118 9.90 1.56 18.60; N119 10.18 4.58 18.16; C120 11.52 4.42 17.64; C121 10.19 5.09 19.51; H122 11.51 3.98 16.64; H123 12.13 3.77 18.28; H124 12.05 5.38 17.57; H125 10.63 6.09 19.58; H126 10.78 4.44 20.18; H127 9.18 5.14 19.93"}, {"state": "HNMe₂", "formula": "C₂H₇N", "bonded_neighbours_Å": {"H1": "N2 1.01"}, "bader_charges_e": {"H1": 0.34, "N2": -1.03}}, {"state": "HF", "formula": "HF", "bonded_neighbours_Å": {"H1": "F2 0.92"}, "bader_charges_e": {"H1": 0.72, "F2": -0.72}}, {"state": "the surface without its Al atom and 3 F", "formula": "Al₃₅H₆O₅₃F₅", "other_starts_relaxed_by_dft_lie_higher_by_eV": [0.28, 0.71], "bonded_neighbours_Å": {"O84": "Al82 1.69, Al75 1.70", "Al82": "O74 1.68, O84 1.69, O53 1.78, O85 1.92", "Al72": "O74 1.68, O78 1.76, O70 1.80, O59 1.88", "O85": "Al60 1.76, Al51 1.79, Al82 1.92", "Al63": "O77 1.72, O52 1.79, O66 1.80, O48 1.81", "Al60": "O67 1.76, O85 1.76, O47 1.77, O48 1.79", "Al62": "O80 1.75, O67 1.79, O53 1.79, O69 1.83", "Al51": "O85 1.79, O38 1.80, O64 1.82, O59 1.85"}, "gap_eV": {"r²SCAN+rVV10": 4.07, "HSE06-D3(BJ)": 5.1}, "dipole_e_Å": -1.22, "positions_Å": "Al51 5.98 -0.50 11.75; Al60 8.16 1.92 12.06; Al62 6.11 3.45 13.72; Al63 11.06 1.40 13.57; Al72 7.09 -2.19 13.90; Al82 6.81 0.66 14.44; O84 8.17 1.27 15.23; O85 7.17 0.56 12.56"}, {"state": "Al(NMe₂)₃", "formula": "AlC₆H₁₈N₃", "bonded_neighbours_Å": {"Al1": "N11 1.78, N2 1.78, N20 1.78"}, "bader_charges_e": {"Al1": 2.46, "N2": -1.51, "N11": -1.51, "N20": -1.51}, "homo_lumo_gap_eV": {"r²SCAN+rVV10": 4.44, "HSE06-D3(BJ)": 4.93}, "positions_Å": "Al1 9.42 9.29 8.79; N2 8.18 8.22 9.48; C3 6.86 8.66 9.86; C4 8.38 6.81 9.74; H5 6.66 8.48 10.93; H6 6.08 8.13 9.30; H7 6.73 9.73 9.68; H8 7.65 6.20 9.20; H9 8.27 6.58 10.81; H10 9.38 6.50 9.43; N11 8.94 10.73 7.86; C12 9.74 11.92 7.73; C13 7.69 10.84 7.14; H14 10.67 11.83 8.30; H15 9.21 12.81 8.11; H16 10.01 12.13 6.69; H17 7.10 9.93 7.23; H18 7.07 11.67 7.52; H19 7.86 11.03 6.07; N20 11.15 8.92 9.02; C21 12.19 9.33 8.11; C22 11.67 8.19 10.15; H23 12.75 8.46 7.72; H24 12.93 9.99 8.59; H25 11.77 9.86 7.25; H26 12.40 8.78 10.71; H27 12.18 7.26 9.83; H28 10.87 7.91 10.84"}, {"state": "AlF₃", "formula": "AlF₃", "bonded_neighbours_Å": {"Al1": "F4 1.63, F3 1.63, F2 1.63"}, "bader_charges_e": {"Al1": 2.6, "F4": -0.87}}, {"state": "(Al(NMe₂)₃)₂", "formula": "Al₂C₁₂H₃₆N₆", "other_starts_relaxed_by_dft_lie_higher_by_eV": [0.15], "bonded_neighbours_Å": {"Al1": "N11 1.80, N20 1.80, N48 1.96, N2 1.96", "Al29": "N30 1.81, N39 1.81, N2 1.97, N48 1.98"}, "bader_charges_e": {"Al1": 2.5, "Al29": 2.5, "N48": -1.54}}, {"state": "Ga(NMe₂)₃", "formula": "GaC₆H₁₈N₃", "bonded_neighbours_Å": {"Ga1": "N11 1.81, N20 1.81, N2 1.81"}, "bader_charges_e": {"Ga1": 1.65, "N20": -1.27}}, {"state": "GaF(NMe₂)₂", "formula": "GaC₄H₁₂N₂F", "bonded_neighbours_Å": {"Ga1": "F2 1.76, N3 1.79, N12 1.79"}, "bader_charges_e": {"Ga1": 1.75, "F2": -0.75, "N12": -1.28}}]}, "run_times": ["r²SCAN+rVV10 relaxation in our DFT code, with the learned potential PET-MAD choosing the steps, 16 runs (99 to 127 atoms): 34 to 185 s each on 16 vCPUs (AMD EPYC, AMD EPYC 9755, Intel Xeon, Intel Xeon 6975P-C).", "r²SCAN+rVV10 single point in our DFT code, with a search for lower electronic states, 16 runs (99 to 127 atoms): 38 to 238 s each on 16 vCPUs (AMD EPYC, AMD EPYC 9755, Intel Xeon).", "search for low forms with the learned potential PET-MAD and D3(BJ), 9 runs (99 to 127 atoms): 1,726 to 4,518 s each on 16 vCPUs (AMD EPYC).", "search for low forms with the learned potential PET-MAD and D3(BJ) (103 atoms): 2,153 s on 32 vCPUs (Intel Xeon).", "rev-vdW-DF2 single point in our DFT code, with a search for lower electronic states, 5 runs (99 to 127 atoms): 43 to 99 s each on 16 vCPUs (AMD EPYC, AMD EPYC 9755, Intel Xeon).", "RPBE single point in our DFT code, with a search for lower electronic states, 5 runs (99 to 127 atoms): 21 to 52 s each on 16 vCPUs (AMD EPYC, AMD EPYC 9755, Intel Xeon).", "HSE06-D3(BJ) single point in our DFT code, with a search for lower electronic states, 2 runs (99 to 103 atoms): 13 to 14 s each on one H200.", "ωB97M-V single point in our DFT code, with a search for lower electronic states, 2 runs (99 to 103 atoms): 22 to 26 s each on one H200.", "HSE06-D3(BJ) single point in our DFT code, with a search for lower electronic states, 2 runs (119 to 127 atoms): 15 to 22 s each on one H100.", "ωB97M-V single point in our DFT code, with a search for lower electronic states, 2 runs (119 to 127 atoms): 25 to 33 s each on one H100.", "search for a molecule's low forms with the learned potential OrbMol-v2, 7 runs (2 to 55 atoms): 16 to 375 s each on 8 vCPUs (AMD EPYC, Intel Xeon).", "r²SCAN+rVV10 relaxation of a molecule in our DFT code, with the learned potential OrbMol-v2 choosing the steps, 8 runs (2 to 56 atoms): 12 to 171 s each on 16 vCPUs (AMD EPYC, Intel Xeon).", "r²SCAN+rVV10 single point of a molecule in our DFT code, with a search for lower electronic states, 3 runs (2 to 10 atoms): 29 to 39 s each on 8 vCPUs (AMD EPYC).", "rev-vdW-DF2 single point of a molecule in our DFT code, with a search for lower electronic states, 3 runs (2 to 10 atoms): 18 to 26 s each on 8 vCPUs (AMD EPYC).", "RPBE single point of a molecule in our DFT code, with a search for lower electronic states, 3 runs (2 to 10 atoms): 9 to 13 s each on 8 vCPUs (AMD EPYC).", "HSE06-D3(BJ) single point of a molecule in our DFT code, with a search for lower electronic states, 3 runs (2 to 10 atoms): 19 to 29 s each on 8 vCPUs (AMD EPYC).", "ωB97M-V single point of a molecule in our DFT code, with a search for lower electronic states, 3 runs (2 to 10 atoms): 63 to 83 s each on 8 vCPUs (AMD EPYC).", "r²SCAN+rVV10 single point of a molecule in our DFT code, with a search for lower electronic states, 5 runs (20 to 56 atoms): 36 to 66 s each on 16 vCPUs (AMD EPYC).", "rev-vdW-DF2 single point of a molecule in our DFT code, with a search for lower electronic states, 4 runs (20 to 56 atoms): 24 to 46 s each on 16 vCPUs (AMD EPYC).", "RPBE single point of a molecule in our DFT code, with a search for lower electronic states, 4 runs (20 to 56 atoms): 14 to 21 s each on 16 vCPUs (AMD EPYC).", "HSE06-D3(BJ) single point of a molecule in our DFT code, with a search for lower electronic states, 3 runs (20 to 28 atoms): 13 to 15 s each on one H200.", "ωB97M-V single point of a molecule in our DFT code, with a search for lower electronic states, 3 runs (20 to 28 atoms): 16 to 29 s each on one H200.", "HSE06-D3(BJ) single point in our DFT code, with a search for lower electronic states (99 atoms): 328 s on 16 vCPUs (Intel Xeon).", "ωB97M-V single point in our DFT code, with a search for lower electronic states (99 atoms): 531 s on 16 vCPUs (Intel Xeon).", "HSE06-D3(BJ) single point of a molecule in our DFT code, with a search for lower electronic states (56 atoms): 274 s on 16 vCPUs (AMD EPYC).", "a run of our DFT code that needed more memory (56 atoms): 200 s on 16 vCPUs (Intel Xeon).", "ωB97M-V single point of a molecule in our DFT code, with a search for lower electronic states (56 atoms): 205 s on 32 vCPUs (Intel Xeon)."]}